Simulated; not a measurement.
{"formula": "BaZnCr2O8", "space_group": "R-3", "property": "spin–orbit splittings at the band edges", "method": {"name": "r²SCAN with spin–orbit coupling", "program": "dft", "known_error": "In our tests on 11 semiconductors with no atom heavier than tellurium, r²SCAN's split-off energies were typically 5% under the measured ones (in Carrier and Wei, arXiv:cond-mat/0403409), while its gaps are usually too narrow, and its spin splittings have had only one test against measurement (Sakano et al., arXiv:1205.3005)."}, "notes": ["The bands, and so the gap, were made self-consistent with spin–orbit coupling, with no atom moved.", "The crystal has an inversion, which with time reversal keeps every level twofold, so no band's spins are split.", "Coordinates of k are in the reciprocal axes of the conventional cell.", "The remaining notes are on the crystal's structure and ground state.", "In a chromate or an alkali metal's vanadate, the gap in r²SCAN can be too wide, as four were by 15 to 23% in our tests."], "values": {"r²SCAN_gap_without_the_coupling_eV": 2.91, "r²SCAN_gap_with_the_coupling_eV": 2.91, "valence_top_at": "zone-boundary point k = (0, 0.5, 1)", "conduction_bottom_at": "near k = (0.66, −0.34, 0.34)", "valence_spin_splitting_meV": 0, "valence_spin_splitting_coefficient_α_eV_Å": 0, "conduction_spin_splitting_meV": 0, "conduction_spin_splitting_coefficient_α_eV_Å": 0}, "structure": {"cell": {"a": 5.033, "c": 21.864}, "sites": [["Ba", "3a", 0, 0, 0], ["Zn", "3b", 0, 0, 0.5], ["Cr", "6c", 0, 0, 0.2437], ["O", "6c", 0, 0, 0.3188], ["O", "18f", 0.0143, 0.3613, 0.8889]], "relaxed_in": "r²SCAN", "starting_structure": "a calculated one from the Alexandria database"}, "ground_state": {"method": "r²SCAN", "program": "dft", "energy_above_hull_meV_per_atom": 29, "magnetic_order": "none"}, "notes_on_the_results": {"notes": ["Without the coupling, neither edge is a threefold level that lies clear of the other bands, so no split-off energy is given."]}, "run_times": {"this_property": ["r²SCAN+SOC single point with band energies (12 atoms, 81 k-points, with a search for the band edges over many further k-points): 12 s on 16 vCPUs (AMD EPYC)."]}}